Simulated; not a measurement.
{"formula": "Y3Zn9Si2", "space_group": "Immm", "property": "relaxed structure and formation energy", "method": {"name": "r²SCAN", "program": "dft", "known_error": "On alloys and other crystals with few anions or none in our tests, it missed measured formation enthalpies by 0.05 eV per atom and volumes by 1.5% on average. Its competing phases and elements may have used any of our builds. Put on one zero, their energies agreed within 0.13 meV per atom in nine of ten, but about one magnetic run in fifty ended in another state."}, "notes": ["A learned potential took the relaxation's first steps, and DFT finished it. No distortion of lower symmetry was looked for, except any that an order of spins or orbitals brings, so the crystal may be unstable against one.", "The hull is built from a list of measured and predicted phases of these elements, in the same method. Most of those were relaxed by a learned potential and then loosely by DFT, which in a few left the potential's cell as it was.", "In our tests the cohesive energies of 22 transition metals missed by 0.4 eV per atom on average, and a compound carries its elements' errors in proportion.", "The states at the Fermi level are averaged over about 0.1 eV.", "A label such as Y1 counts that element's sites, in the structure's order.", "The formation energy is relative to hcp Y (ferromagnetic in r²SCAN, unlike the real metal; the moments lower that metal by about 40 meV per Y atom), hcp Zn and diamond Si.", "Our list of phases has no other structure of this formula, so none was compared."], "values": {"formation_energy_eV_per_atom": -0.381, "energy_above_hull_meV_per_atom": 105, "cohesive_energy_eV_per_atom": 2.88, "band_gap_eV": 0.0, "states_at_fermi_level_per_eV_per_atom": 0.31, "unenhanced_sommerfeld_coefficient_mJ_per_K2_per_mol_of_atoms": 0.73, "density_g_per_cm3": 6.24, "volume_Å3_per_atom": 17.33, "magnetic_order": "none", "dimensions_of_bonding": 3, "is_polar": false, "nearest_neighbours_Å": {"Zn–Si": 2.47, "Zn–Zn": 2.48, "Y–Zn": 3.04}, "neighbours": {"Y1": "12 Zn at 3.12 Å and 4 Si at 3.44 Å", "Y2": "12 Zn at 3.04 to 3.35 Å and 2 Si at 3.07 Å", "Zn1": "4 Zn at 2.75 Å, 4 Si at 2.93 Å and 4 Y at 3.09 Å [cuboctahedron]", "Zn2": "4 Zn (2 at 2.52, 1 at 2.58 and 1 at 2.75 Å), 2 Si at 2.69 Å and 4 Y (2 at 3.07, 1 at 3.12 and 1 at 3.35 Å)", "Zn3": "1 Si at 2.47 Å, 4 Zn (1 at 2.48, 2 at 2.52 and 1 at 2.58 Å) and 4 Y (2 at 3.04 and 2 at 3.12 Å)", "Si": "8 Zn (2 at 2.47, 4 at 2.69 and 2 at 2.93 Å) and 4 Y (2 at 3.07 and 2 at 3.44 Å)"}, "shortest_distances_of_other_pairs_Å": {"Y–Y": 3.78}, "lowest_mixture_of_other_formulas": [{"formula": "Y3Zn22", "space_group": "I4_1/amd", "share_of_atoms": 0.536, "formation_energy_eV_per_atom": -0.3, "structure_is_by_analogy": true}, {"formula": "YZnSi", "space_group": "P6_3/mmc", "share_of_atoms": 0.407, "formation_energy_eV_per_atom": -0.727, "structure_is_by_analogy": true}, {"formula": "Y2Zn5Si", "space_group": "Cmcm", "share_of_atoms": 0.057, "formation_energy_eV_per_atom": -0.513, "structure_is_from": "Alexandria"}], "energy_above_that_mixture_meV_per_atom": 105}, "structure": {"cell": {"a": 4.181, "b": 9.58, "c": 12.117}, "sites": [["Y", "2a", 0, 0, 0], ["Y", "4i", 0, 0, 0.312], ["Zn", "2d", 0.5, 0, 0.5], ["Zn", "8l", 0, 0.2741, 0.1397], ["Zn", "8l", 0, 0.3707, 0.3381], ["Si", "4h", 0, 0.2147, 0.5]], "relaxed_in": "r²SCAN", "before_relaxation": {"source": "a calculated one from the Alexandria database", "space_group": "Immm", "cell": {"a": 4.259, "b": 9.672, "c": 12.13}, "sites": [["Y", "2a", 0, 0, 0], ["Y", "4i", 0, 0, 0.3125], ["Zn", "2d", 0.5, 0, 0.5], ["Zn", "8l", 0, 0.2734, 0.1385], ["Zn", "8l", 0, 0.371, 0.3384], ["Si", "4h", 0, 0.2113, 0.5]]}}, "notes_on_the_results": {"notes": ["No lower state came from starting with parallel spins."]}, "run_times": {"relaxation_and_ground_state": ["The learned potential PET-MAD, first guess at the structure, which DFT may not use (14 atoms): 19 s on 4 vCPUs (AMD EPYC).", "r²SCAN single point, 4 runs (14 atoms): from 13 s (135 k-points, light settings) to 28 s (135 k-points, spin-polarised, light settings) on 4 vCPUs (Intel Xeon), summing to 86 s.", "r²SCAN single point (14 atoms, 400 k-points): 6 s on 16 vCPUs (AMD EPYC).", "r²SCAN relaxation (14 atoms, 160 k-points, 5 steps): 10 s on 16 vCPUs (AMD EPYC).", "r²SCAN single point with band energies (14 atoms, 192 k-points, bands at 166 k-points): 11 s on 16 vCPUs (AMD EPYC).", "Together these used 14 vCPU-minutes."]}}